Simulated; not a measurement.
{"formula": "MgAgAs", "space_group": "Pnma", "property": "optical response and colour of a metal", "method": {"name": "r²SCAN", "program": "dft", "known_error": "In our tests on 21 metals, its reflectance near 633 nm missed the measured one by 4 percentage points in the median, but by 19 to 28 in copper, TiN and AuAl₂, and in an earlier test by 38 in VN."}, "notes": ["The spectrum is that of independent particles, without local fields or spin–orbit coupling. The free electrons' damping isn't calculated, but taken as 0.1 eV. The transitions between bands are smeared by 0.1 eV, and their lifetimes, which would smooth peaks and dips, are left out.", "A reflectance is a flat surface's at normal incidence, and the colour is that of its mirror reflection in daylight. They and ε are means over polarisations. The film is free-standing and has that mean ε, and the sunlight is AM1.5G. The sphere is far smaller than the wavelength, and a value for a range is a mean over photon energy.", "r²SCAN puts the filled d bands of Ag too high, so any transitions from them begin too low, in a true metal by some tenths of an eV."], "caution": "Some of these results are doubtful; see the notes after them.", "structure": {"cell": {"a": 7.028, "b": 4.083, "c": 7.948}, "sites": [["Mg", "4c", 0.049, 0.25, 0.1785], ["Ag", "4c", 0.1221, 0.25, 0.5576], ["As", "4c", 0.2257, 0.25, 0.8745]], "relaxed_in": "r²SCAN", "starting_structure": "a calculated one from the Open Quantum Materials Database"}, "values": {"unscreened_plasma_energy_of_free_electrons_eV": null, "polarisation_of_plasmon_and_onset": "none, as they are those of the mean ε", "lowest_plasmon_eV": null, "interband_onset_eV": null, "reflectance_percent": {"450 nm": 52, "550 nm": 46, "633 nm": 45, "650 nm": 45}, "permittivity_at_633_nm": {"ε1": 22, "ε2": 13}, "interband_ε2": {"0.5 eV": 3.7, "0.75 eV": 3.7, "1 eV": 3.9, "1.25 eV": 4.3, "1.5 eV": 5.1, "2 eV": 13, "3 eV": 19, "5 eV": 11}, "colour_CIELAB": {"L*": 74, "a*": 1, "b*": -5, "C*": 5}, "sunlight_absorbed_by_an_opaque_piece_percent": 57, "daylight_through_a_10_nm_film_percent": 23, "width_of_hyperbolic_range_eV": 0.0, "absorption_of_a_small_sphere_in_water_um2_per_um3": {"400 to 700 nm": 7.2, "700 to 1350 nm": 1.5}, "mean_interband_ε2_from_800_to_2500_nm": 4.2}, "ground_state": {"method": "r²SCAN", "program": "dft", "energy_above_hull_meV_per_atom": 100, "magnetic_order": "none"}, "notes_on_the_results": {"notes": ["In this method it is a semimetal, whose few free carriers depend on how the Fermi level is smeared. Their plasma energy comes out about 0.5 eV (0.4 along a, 0.7 along b and 0.2 along c), which is too rough to count as a value, and the plasmon gets none either.", "Up to 8 eV, the mean ε₂ of the transitions between bands has a local peak of 23 at 2.7 eV. It is already over 1 at 0.3 eV, the lowest energy that is looked at, so no onset is given.", "At 633 nm, by axis, ε is 20 + 14i along a, 16 + 8.5i along b and 28 + 16i along c. Depending on the polarisation, it reflects 46% along a, 40% along b and 50% along c, a contrast of 11 points by the unrounded values.", "The absorption of a small sphere of it in water has no strong, clear peak between 0.5 and 5 eV, but rises to 50 μm² per μm³ by 5 eV. The sphere's plasmon needs ε₁ near −3.5 and a small ε₂.", "From 4.09 eV to 4.41 eV, ε₁ is negative for one polarisation and positive for another. But to count as hyperbolic it has to be larger in size than ε₂ in both, and no such range is 0.05 eV wide. Within that stretch it comes nearest at 4.29 eV, where ε is −1.8 + 13i along a, 2.4 + 17i along b and −2.0 + 14i along c.", "The remaining notes are on the crystal's structure and ground state.", "The ground state's bands, in r²SCAN, touch or overlap only slightly, and that functional can close a real gap."]}, "run_times": {"this_property": ["r²SCAN single point with independent-particle optics (12 atoms, 270 k-points, 135-point k-mesh for the optics, 156 bands, k·p interpolation between the k-points): 1.9 min on 4 vCPUs (AMD EPYC)."]}}